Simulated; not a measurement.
{"series": "Core levels of the products of the adsorption of MeSO3H on the close-packed faces of bare metals", "what_changes": "the metal", "about": "These values are gathered from the members' own records, and the series may have further members that aren't given here. A pair of members is compared in the methods that have both. The methods disagree on it if two put it in opposite orders, each by more than any stated margin, and it's otherwise too close to tell if one is within that margin. Signs are counted likewise. A percentage is null where the mean size is within the margin. Agreement between methods doesn't show that they're right.", "quantities": [{"quantity": "S 2p3/2 binding energy from the Fermi level, in eV", "methods_and_checks": ["Plane-wave PAW DFT in VASP 6.6.1, as the difference of total energies with and without a core hole, corrected on a surface for the hole's periodic images. Each functional takes the same structure, which r²SCAN+rVV10 in our DFT code relaxed, mostly from a learned potential's proposal. Each element's binding energies are tied to one measured line, so the functionals' agreement on their size shows little, and it's their changes between members that test them. The runs have a frozen core, and on our test molecules r²SCAN's 2p shifts of Al, Si, P and S were on average 6 to 7% larger than all-electron PySCF's, by up to 0.6 eV, and some metals' were off by as large a share or more. A small shift whose initial- and final-state parts nearly cancel can be off by a larger one. A member with unlike atoms of an element gives the sort that its note names. Unless the quantity names an element, that atom can be of another element from one member to the next, as the one that binds comes first. Outside metals each face has its own zero, its vacuum level, so a change of binding energy between faces includes that of their potentials, and spectra wouldn't show it as it stands. Members can differ in their site and coverage, and their own records have the known errors."], "members": [{"member": "bare Co(0001)", "note": "2p3/2 of S in CH3O2S, bonded to 2 O and C, and to Co of the surface; its sort is unchecked against measurements", "r²SCAN": 166.14, "RPBE": 166.02, "PBEsol": 165.98}, {"member": "bare Mo(110)", "note": "2p3/2 of S in CH3OS, bonded to O and C, and to 2 Mo of the surface; its sort is unchecked against measurements", "r²SCAN": 164.38, "RPBE": 164.35, "PBEsol": 164.37}, {"member": "bare Ru(0001)", "note": "2p3/2 of S in CH3O2S, bonded to 2 O and C, and to Ru of the surface; its sort is unchecked against measurements", "r²SCAN": 166.25, "RPBE": 166.14, "PBEsol": 166.1}, {"member": "bare W(110)", "note": "2p3/2 of S in CH3O2S, bonded to 2 O and C, and to W of the surface; its sort is unchecked against measurements", "r²SCAN": 166.45, "RPBE": 166.33, "PBEsol": 166.3}], "agreement": {"margin": 0.1, "all methods": {"on_each_member's_sign": {"agree": 4, "disagree": 0}, "on_each_pair's_order": {"agree": 6, "disagree": 0}}, "RPBE against r²SCAN": {"on_each_member's_sign": {"agree": 4, "disagree": 0}, "on_each_pair's_order": {"agree": 6, "disagree": 0}, "mean_difference": -0.095, "mean_absolute_difference_as_percent_of_the_mean_size": 0.1, "mean_absolute_difference_in_changes_between_members_as_percent_of_their_mean_size": 4.4}, "PBEsol against r²SCAN": {"on_each_member's_sign": {"agree": 4, "disagree": 0}, "on_each_pair's_order": {"agree": 6, "disagree": 0}, "mean_difference": -0.117, "mean_absolute_difference_as_percent_of_the_mean_size": 0.1, "mean_absolute_difference_in_changes_between_members_as_percent_of_their_mean_size": 7.1}}}, {"quantity": "shift from free MeSO3H's S bonded to 3 O and C, in eV", "methods_and_checks": ["Plane-wave PAW DFT in VASP 6.6.1, as the difference of total energies with and without a core hole, corrected on a surface for the hole's periodic images. Each functional takes the same structure, which r²SCAN+rVV10 in our DFT code relaxed, mostly from a learned potential's proposal. Each element's binding energies are tied to one measured line, so the functionals' agreement on their size shows little, and it's their changes between members that test them. The runs have a frozen core, and on our test molecules r²SCAN's 2p shifts of Al, Si, P and S were on average 6 to 7% larger than all-electron PySCF's, by up to 0.6 eV, and some metals' were off by as large a share or more. A small shift whose initial- and final-state parts nearly cancel can be off by a larger one. A member with unlike atoms of an element gives the sort that its note names. Unless the quantity names an element, that atom can be of another element from one member to the next, as the one that binds comes first. Outside metals each face has its own zero, its vacuum level, so a change of binding energy between faces includes that of their potentials, and spectra wouldn't show it as it stands. Members can differ in their site and coverage, and their own records have the known errors."], "members": [{"member": "bare Co(0001)", "note": "2p3/2 of S in CH3O2S, bonded to 2 O and C, and to Co of the surface; counted from free MeSO3H's S bonded to 3 O and C; its sort is unchecked against measurements", "r²SCAN": -3.72, "RPBE": -3.72, "PBEsol": -3.46}, {"member": "bare Mo(110)", "note": "2p3/2 of S in CH3OS, bonded to O and C, and to 2 Mo of the surface; counted from free MeSO3H's S bonded to 3 O and C; its sort is unchecked against measurements", "r²SCAN": -5.85, "RPBE": -5.73, "PBEsol": -5.44}, {"member": "bare Ru(0001)", "note": "2p3/2 of S in CH3O2S, bonded to 2 O and C, and to Ru of the surface; counted from free MeSO3H's S bonded to 3 O and C; its sort is unchecked against measurements", "r²SCAN": -3.56, "RPBE": -3.52, "PBEsol": -3.27}, {"member": "bare W(110)", "note": "2p3/2 of S in CH3O2S, bonded to 2 O and C, and to W of the surface; counted from free MeSO3H's S bonded to 3 O and C; its sort is unchecked against measurements", "r²SCAN": -3.5, "RPBE": -3.51, "PBEsol": -3.34}], "agreement": {"margin": 0.1, "all methods": {"on_each_member's_sign": {"agree": 4, "disagree": 0}, "on_each_pair's_order": {"agree": 5, "disagree": 0, "too_close_to_tell": 1}}, "RPBE against r²SCAN": {"on_each_member's_sign": {"agree": 4, "disagree": 0}, "on_each_pair's_order": {"agree": 5, "disagree": 0, "too_close_to_tell": 1}, "mean_difference": 0.0375, "mean_absolute_difference_as_percent_of_the_mean_size": 1.0, "mean_absolute_difference_in_changes_between_members_as_percent_of_their_mean_size": 6.0}, "PBEsol against r²SCAN": {"on_each_member's_sign": {"agree": 4, "disagree": 0}, "on_each_pair's_order": {"agree": 5, "disagree": 0, "too_close_to_tell": 1}, "mean_difference": 0.28, "mean_absolute_difference_as_percent_of_the_mean_size": 6.7, "mean_absolute_difference_in_changes_between_members_as_percent_of_their_mean_size": 10.8}}}, {"quantity": "O 1s binding energy from the Fermi level, in eV", "methods_and_checks": ["Plane-wave PAW DFT in VASP 6.6.1, as the difference of total energies with and without a core hole, corrected on a surface for the hole's periodic images. Each functional takes the same structure, which r²SCAN+rVV10 in our DFT code relaxed, mostly from a learned potential's proposal. Each element's binding energies are tied to one measured line, so the functionals' agreement on their size shows little, and it's their changes between members that test them. The runs have a frozen core, and on our test molecules r²SCAN's 2p shifts of Al, Si, P and S were on average 6 to 7% larger than all-electron PySCF's, by up to 0.6 eV, and some metals' were off by as large a share or more. A small shift whose initial- and final-state parts nearly cancel can be off by a larger one. A member with unlike atoms of an element gives the sort that its note names. Unless the quantity names an element, that atom can be of another element from one member to the next, as the one that binds comes first. Outside metals each face has its own zero, its vacuum level, so a change of binding energy between faces includes that of their potentials, and spectra wouldn't show it as it stands. Members can differ in their site and coverage, and their own records have the known errors."], "members": [{"member": "bare Co(0001)", "note": "1s of O in OH, bonded to H, and to 3 Co of the surface; its sort is unchecked against measurements", "r²SCAN": 531.62, "RPBE": 531.61, "PBEsol": 531.75}, {"member": "bare Mo(110)", "note": "1s of O, bonded to 3 Mo of the surface; its sort is unchecked against measurements", "r²SCAN": 530.14, "RPBE": 530.21, "PBEsol": 530.42}, {"member": "bare Ru(0001)", "note": "1s of O in OH, bonded to H, and to 3 Ru of the surface; its sort is unchecked against measurements", "r²SCAN": 531.4, "RPBE": 531.41, "PBEsol": 531.57}, {"member": "bare W(110)", "note": "1s of O in OH, bonded to H, and to 2 W of the surface; its sort is unchecked against measurements", "r²SCAN": 531.52, "RPBE": 531.53, "PBEsol": 531.65}]}, {"quantity": "shift from free MeSO3H's O bonded to H and S, in eV", "methods_and_checks": ["Plane-wave PAW DFT in VASP 6.6.1, as the difference of total energies with and without a core hole, corrected on a surface for the hole's periodic images. Each functional takes the same structure, which r²SCAN+rVV10 in our DFT code relaxed, mostly from a learned potential's proposal. Each element's binding energies are tied to one measured line, so the functionals' agreement on their size shows little, and it's their changes between members that test them. The runs have a frozen core, and on our test molecules r²SCAN's 2p shifts of Al, Si, P and S were on average 6 to 7% larger than all-electron PySCF's, by up to 0.6 eV, and some metals' were off by as large a share or more. A small shift whose initial- and final-state parts nearly cancel can be off by a larger one. A member with unlike atoms of an element gives the sort that its note names. Unless the quantity names an element, that atom can be of another element from one member to the next, as the one that binds comes first. Outside metals each face has its own zero, its vacuum level, so a change of binding energy between faces includes that of their potentials, and spectra wouldn't show it as it stands. Members can differ in their site and coverage, and their own records have the known errors."], "members": [{"member": "bare Co(0001)", "note": "1s of O in OH, bonded to H, and to 3 Co of the surface; counted from free MeSO3H's O bonded to H and S; its sort is unchecked against measurements", "r²SCAN": -3.67, "RPBE": -3.72, "PBEsol": -3.4}, {"member": "bare Mo(110)", "note": "1s of O in OH, bonded to H, and to 2 Mo of the surface; counted from free MeSO3H's O bonded to H and S; its sort is unchecked against measurements", "r²SCAN": -4.33, "RPBE": -4.33, "PBEsol": -4.07}, {"member": "bare Ru(0001)", "note": "1s of O in OH, bonded to H, and to 3 Ru of the surface; counted from free MeSO3H's O bonded to H and S; its sort is unchecked against measurements", "r²SCAN": -3.85, "RPBE": -3.83, "PBEsol": -3.5}, {"member": "bare W(110)", "note": "1s of O in OH, bonded to H, and to 2 W of the surface; counted from free MeSO3H's O bonded to H and S; its sort is unchecked against measurements", "r²SCAN": -3.87, "RPBE": -3.9, "PBEsol": -3.69}], "agreement": {"margin": 0.1, "all methods": {"on_each_member's_sign": {"agree": 4, "disagree": 0}, "on_each_pair's_order": {"agree": 4, "disagree": 0, "too_close_to_tell": 2}}, "RPBE against r²SCAN": {"on_each_member's_sign": {"agree": 4, "disagree": 0}, "on_each_pair's_order": {"agree": 5, "disagree": 0, "too_close_to_tell": 1}, "mean_difference": -0.015, "mean_absolute_difference_as_percent_of_the_mean_size": 0.6, "mean_absolute_difference_in_changes_between_members_as_percent_of_their_mean_size": 12.0}, "PBEsol against r²SCAN": {"on_each_member's_sign": {"agree": 4, "disagree": 0}, "on_each_pair's_order": {"agree": 4, "disagree": 0, "too_close_to_tell": 2}, "mean_difference": 0.265, "mean_absolute_difference_as_percent_of_the_mean_size": 6.7, "mean_absolute_difference_in_changes_between_members_as_percent_of_their_mean_size": 26.0}}}, {"quantity": "C 1s binding energy from the Fermi level, in eV", "methods_and_checks": ["Plane-wave PAW DFT in VASP 6.6.1, as the difference of total energies with and without a core hole, corrected on a surface for the hole's periodic images. Each functional takes the same structure, which r²SCAN+rVV10 in our DFT code relaxed, mostly from a learned potential's proposal. Each element's binding energies are tied to one measured line, so the functionals' agreement on their size shows little, and it's their changes between members that test them. The runs have a frozen core, and on our test molecules r²SCAN's 2p shifts of Al, Si, P and S were on average 6 to 7% larger than all-electron PySCF's, by up to 0.6 eV, and some metals' were off by as large a share or more. A small shift whose initial- and final-state parts nearly cancel can be off by a larger one. A member with unlike atoms of an element gives the sort that its note names. Unless the quantity names an element, that atom can be of another element from one member to the next, as the one that binds comes first. Outside metals each face has its own zero, its vacuum level, so a change of binding energy between faces includes that of their potentials, and spectra wouldn't show it as it stands. Members can differ in their site and coverage, and their own records have the known errors."], "members": [{"member": "bare Co(0001)", "note": "1s of C in CH3O2S, bonded to 3 H and S; its sort is unchecked against measurements", "r²SCAN": 285.19, "RPBE": 285.17, "PBEsol": 285.14}, {"member": "bare Mo(110)", "note": "1s of C in CH3OS, bonded to 3 H and S; its sort is unchecked against measurements", "r²SCAN": 285.0, "RPBE": 284.99, "PBEsol": 284.96}, {"member": "bare Ru(0001)", "note": "1s of C in CH3O2S, bonded to 3 H and S; its sort is unchecked against measurements", "r²SCAN": 285.18, "RPBE": 285.2, "PBEsol": 285.17}, {"member": "bare W(110)", "note": "1s of C in CH3O2S, bonded to 3 H and S; its sort is unchecked against measurements", "r²SCAN": 285.17, "RPBE": 285.18, "PBEsol": 285.16}], "agreement": {"margin": 0.1, "all methods": {"on_each_member's_sign": {"agree": 4, "disagree": 0}, "on_each_pair's_order": {"agree": 3, "disagree": 0, "too_close_to_tell": 3}}, "RPBE against r²SCAN": {"on_each_member's_sign": {"agree": 4, "disagree": 0}, "on_each_pair's_order": {"agree": 3, "disagree": 0, "too_close_to_tell": 3}, "mean_difference": 0.0, "mean_absolute_difference_as_percent_of_the_mean_size": 0.0, "mean_absolute_difference_in_changes_between_members_as_percent_of_their_mean_size": null}, "PBEsol against r²SCAN": {"on_each_member's_sign": {"agree": 4, "disagree": 0}, "on_each_pair's_order": {"agree": 3, "disagree": 0, "too_close_to_tell": 3}, "mean_difference": -0.0275, "mean_absolute_difference_as_percent_of_the_mean_size": 0.0, "mean_absolute_difference_in_changes_between_members_as_percent_of_their_mean_size": null}}}, {"quantity": "shift from free MeSO3H's C bonded to 3 H and S, in eV", "methods_and_checks": ["Plane-wave PAW DFT in VASP 6.6.1, as the difference of total energies with and without a core hole, corrected on a surface for the hole's periodic images. Each functional takes the same structure, which r²SCAN+rVV10 in our DFT code relaxed, mostly from a learned potential's proposal. Each element's binding energies are tied to one measured line, so the functionals' agreement on their size shows little, and it's their changes between members that test them. The runs have a frozen core, and on our test molecules r²SCAN's 2p shifts of Al, Si, P and S were on average 6 to 7% larger than all-electron PySCF's, by up to 0.6 eV, and some metals' were off by as large a share or more. A small shift whose initial- and final-state parts nearly cancel can be off by a larger one. A member with unlike atoms of an element gives the sort that its note names. Unless the quantity names an element, that atom can be of another element from one member to the next, as the one that binds comes first. Outside metals each face has its own zero, its vacuum level, so a change of binding energy between faces includes that of their potentials, and spectra wouldn't show it as it stands. Members can differ in their site and coverage, and their own records have the known errors."], "members": [{"member": "bare Co(0001)", "note": "1s of C in CH3O2S, bonded to 3 H and S; counted from free MeSO3H's C bonded to 3 H and S; its sort is unchecked against measurements", "r²SCAN": -1.93, "RPBE": -2.06, "PBEsol": -1.86}, {"member": "bare Mo(110)", "note": "1s of C in CH3OS, bonded to 3 H and S; counted from free MeSO3H's C bonded to 3 H and S; its sort is unchecked against measurements", "r²SCAN": -2.5, "RPBE": -2.58, "PBEsol": -2.4}, {"member": "bare Ru(0001)", "note": "1s of C in CH3O2S, bonded to 3 H and S; counted from free MeSO3H's C bonded to 3 H and S; its sort is unchecked against measurements", "r²SCAN": -1.9, "RPBE": -1.95, "PBEsol": -1.76}, {"member": "bare W(110)", "note": "1s of C in CH3O2S, bonded to 3 H and S; counted from free MeSO3H's C bonded to 3 H and S; its sort is unchecked against measurements", "r²SCAN": -2.04, "RPBE": -2.15, "PBEsol": -2.03}], "agreement": {"margin": 0.1, "all methods": {"on_each_member's_sign": {"agree": 4, "disagree": 0}, "on_each_pair's_order": {"agree": 4, "disagree": 0, "too_close_to_tell": 2}}, "RPBE against r²SCAN": {"on_each_member's_sign": {"agree": 4, "disagree": 0}, "on_each_pair's_order": {"agree": 4, "disagree": 0, "too_close_to_tell": 2}, "mean_difference": -0.0925, "mean_absolute_difference_as_percent_of_the_mean_size": 4.4, "mean_absolute_difference_in_changes_between_members_as_percent_of_their_mean_size": 14.1}, "PBEsol against r²SCAN": {"on_each_member's_sign": {"agree": 4, "disagree": 0}, "on_each_pair's_order": {"agree": 5, "disagree": 0, "too_close_to_tell": 1}, "mean_difference": 0.08, "mean_absolute_difference_as_percent_of_the_mean_size": 3.8, "mean_absolute_difference_in_changes_between_members_as_percent_of_their_mean_size": 22.0}}}, {"quantity": "shift from free MeSO3H's O bonded to S, in eV", "methods_and_checks": ["Plane-wave PAW DFT in VASP 6.6.1, as the difference of total energies with and without a core hole, corrected on a surface for the hole's periodic images. Each functional takes the same structure, which r²SCAN+rVV10 in our DFT code relaxed, mostly from a learned potential's proposal. Each element's binding energies are tied to one measured line, so the functionals' agreement on their size shows little, and it's their changes between members that test them. The runs have a frozen core, and on our test molecules r²SCAN's 2p shifts of Al, Si, P and S were on average 6 to 7% larger than all-electron PySCF's, by up to 0.6 eV, and some metals' were off by as large a share or more. A small shift whose initial- and final-state parts nearly cancel can be off by a larger one. A member with unlike atoms of an element gives the sort that its note names. Unless the quantity names an element, that atom can be of another element from one member to the next, as the one that binds comes first. Outside metals each face has its own zero, its vacuum level, so a change of binding energy between faces includes that of their potentials, and spectra wouldn't show it as it stands. Members can differ in their site and coverage, and their own records have the known errors."], "members": [{"member": "bare Co(0001)", "note": "1s of O in CH3O2S, bonded to S, and to 2 Co of the surface; counted from free MeSO3H's O bonded to S; its sort is unchecked against measurements", "RPBE": -2.51, "PBEsol": -2.24}, {"member": "bare Mo(110)", "note": "1s of O, bonded to 3 Mo of the surface; counted from free MeSO3H's O bonded to S; its sort is unchecked against measurements", "r²SCAN": -3.67, "RPBE": -3.67, "PBEsol": -3.36}, {"member": "bare Ru(0001)", "note": "1s of O in CH3O2S, bonded to S, and to Ru of the surface; counted from free MeSO3H's O bonded to S; its sort is unchecked against measurements", "r²SCAN": -2.47, "RPBE": -2.54, "PBEsol": -2.3}, {"member": "bare W(110)", "note": "1s of O in CH3O2S, bonded to S, and to W of the surface; counted from free MeSO3H's O bonded to S; its sort is unchecked against measurements", "r²SCAN": -2.15, "RPBE": -2.27, "PBEsol": -2.09}]}, {"quantity": "shift from the substrate's own line, of a surface atom that the species has changed, in eV", "methods_and_checks": ["Plane-wave PAW DFT in VASP 6.6.1, as the difference of total energies with and without a core hole, corrected on a surface for the hole's periodic images. Each functional takes the same structure, which r²SCAN+rVV10 in our DFT code relaxed, mostly from a learned potential's proposal. Each element's binding energies are tied to one measured line, so the functionals' agreement on their size shows little, and it's their changes between members that test them. The runs have a frozen core, and on our test molecules r²SCAN's 2p shifts of Al, Si, P and S were on average 6 to 7% larger than all-electron PySCF's, by up to 0.6 eV, and some metals' were off by as large a share or more. A small shift whose initial- and final-state parts nearly cancel can be off by a larger one. A member with unlike atoms of an element gives the sort that its note names. Unless the quantity names an element, that atom can be of another element from one member to the next, as the one that binds comes first. Outside metals each face has its own zero, its vacuum level, so a change of binding energy between faces includes that of their potentials, and spectra wouldn't show it as it stands. Members can differ in their site and coverage, and their own records have the known errors."], "members": [{"member": "bare Co(0001)", "note": "2p3/2 of surface Co bonded to 9 Co, and to O of the species; its own record has a doubt; its sort is unchecked against measurements", "r²SCAN": -0.14, "RPBE": -0.19, "PBEsol": -0.19}, {"member": "bare Mo(110)", "note": "3d5/2 of surface Mo bonded to 10 Mo, and to O of the species; its sort is unchecked against measurements", "r²SCAN": 0.03, "RPBE": 0.01, "PBEsol": 0.01}, {"member": "bare Ru(0001)", "note": "3d5/2 of surface Ru bonded to 9 Ru, and to O of the species; its sort is unchecked against measurements", "r²SCAN": -0.21, "RPBE": -0.2, "PBEsol": -0.17}, {"member": "bare W(110)", "note": "4f7/2 of surface W bonded to 10 W, and to O of the species; its sort is unchecked against measurements", "r²SCAN": -0.01, "RPBE": -0.01, "PBEsol": 0.0}], "agreement": {"margin": 0.1, "all methods": {"on_each_member's_sign": {"agree": 2, "disagree": 0, "too_close_to_tell": 2}, "on_each_pair's_order": {"agree": 4, "disagree": 0, "too_close_to_tell": 2}}, "RPBE against r²SCAN": {"on_each_member's_sign": {"agree": 2, "disagree": 0, "too_close_to_tell": 2}, "on_each_pair's_order": {"agree": 4, "disagree": 0, "too_close_to_tell": 2}, "mean_difference": -0.015, "mean_absolute_difference_as_percent_of_the_mean_size": null, "mean_absolute_difference_in_changes_between_members_as_percent_of_their_mean_size": 23.5}, "PBEsol against r²SCAN": {"on_each_member's_sign": {"agree": 2, "disagree": 0, "too_close_to_tell": 2}, "on_each_pair's_order": {"agree": 4, "disagree": 0, "too_close_to_tell": 2}, "mean_difference": -0.005, "mean_absolute_difference_as_percent_of_the_mean_size": null, "mean_absolute_difference_in_changes_between_members_as_percent_of_their_mean_size": 35.3}}}]}